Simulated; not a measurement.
{"guest": "Ga", "face": "PtSi(011)", "about": "Ga in place of Pt, from the face inwards. That bears on whether it gathers at the face of a growing film of PtSi, or is buried in it. The face was cut from the crystal with a = 5.66, b = 3.63, c = 5.97 Å, with Si outermost.", "method": "Plane-wave PAW DFT in VASP 6.6.1, with its usual datasets at 450 eV. rev-vdW-DF2 made the structures, from the proposals of the learned potential PET-MAD. RPBE, BEEF-vdW and r²SCAN+rVV10 are single points on those, with all lengths scaled to each one's own lattice. The face is an ideal one, in a small cell with no other defect, and energies are electronic unless they say otherwise. The slab is Pt32Si32, 11.3 Å thick with its lowest 20 atoms held, in a cell of 0.79 nm² by 24.9 Å. Its k-mesh is 3×3 for structures and 4×4 shifted for energies, which are extrapolated from a Gaussian smearing of 0.2 eV, and have a dipole correction. The slab's runs have no spin, and each state was tested for a magnet from one start in rev-vdW-DF2. As the clean slab relaxed, an atom moved by 0.34 Å from the ideal cut. Against rev-vdW-DF2's, lengths are +0.7% in RPBE, +0.5% in BEEF-vdW, -0.5% in r²SCAN+rVV10. The guest is counted from GaH3 less 3/2 H2, in the gas, and the atom that it replaces from solid Pt, which needn't be in equilibrium with this compound.", "search": "One Pt atom was replaced in each of 2 of its planes. At each site, PET-MAD relaxed 32 starts up to 1.5 Å off the site, and DFT the lowest one or two that stayed within 2.4 Å of it and left the other atoms on theirs. Any structure in which whole planes of the film had slid was set aside, even if lower, since these values are for the unfaulted film. The guest may be lower between the atoms, on top of the face, or where a neighbour has filled the site, none of which is sought here, and nor is any barrier.", "known_errors": ["Our check against measurements, mostly quoted ones, had only lone atoms in pure metals, with no halogen and only two on a lattice site. It added the interstitials' zero-point energies. For the deepest H's energy against the enthalpy of solution in the bulk, in 14 cases (H), rev-vdW-DF2 was off by a mean 0.11 eV (24% of their mean size), and by 21% in the changes between them, which met our mark. The first figure is 42% in RPBE, 52% in BEEF-vdW and 23% in r²SCAN+rVV10. For the face's state against the deepest, beside the enthalpy of segregation, in 15 cases (C, S, Si and H), rev-vdW-DF2 was off by a mean 0.29 eV (23% of their mean size), and by 56% in the changes between them, which missed our mark. The first figure is 25% in RPBE, 25% in BEEF-vdW and 30% in r²SCAN+rVV10. Those on a lattice site were off by 0.70 eV (50%) and 0.75 eV (79%), against measurements that we had marked beforehand as weak.", "In random samples, the differences between a case's states and tops moved by a mean 0.01 eV (1% of their mean size) and at most 0.10 eV, in 174 cases, with two more k-points each way in rev-vdW-DF2. Lone atoms' formation energies then moved by a mean 0.01 eV (1% of their mean size) and at most 0.14 eV, in 171 cases. The Bader charges' grid wasn't tested.", "Our DFT code, a second code with its own datasets, differed on the energies between states and tops by a mean 0.02 eV (1% of their mean size) and at most 0.14 eV, in 122 cases, and in r²SCAN+rVV10 by a mean 0.02 eV (1% of their mean size) and at most 0.15 eV, in 122 cases. It didn't repeat the formation energies.", "On lattice sites, a larger slab moved those differences in rev-vdW-DF2 by a mean 0.11 eV (13% of their mean size) and at most 0.53 eV, in 18 cases, and the formation energies by a mean 0.09 eV (5% of their mean size) and at most 0.59 eV, in 20 cases.", "Between the atoms, a larger slab moved those differences in rev-vdW-DF2 by a mean 0.08 eV (4% of their mean size) and at most 0.37 eV, in 9 cases, and the formation energies by a mean 0.05 eV (4% of their mean size) and at most 0.20 eV, in 9 cases.", "With three times the starts, on the same potential, 1 of 119 states and 1 of 15 tops were new or over 0.05 eV lower."], "sites": [{"site_under_the_outermost_atoms_Å": 1.0, "the_guest_lies": "beside or over the vacancy, rather than in it", "formation_energy_eV": {"rev-vdW-DF2": -0.2, "RPBE": 0.3, "BEEF-vdW": 0.0, "r²SCAN+rVV10": 0.01, "range": "0.50 eV, 392% of their mean size", "signs": "differ"}, "energy_over_that_at_4.0_Å_eV": {"rev-vdW-DF2": -1.21, "RPBE": -1.08, "BEEF-vdW": -1.15, "r²SCAN+rVV10": -1.2, "range": "0.13 eV, 11% of their mean size", "signs": "agree"}, "in_rev-vdW-DF2": {"move_off_the_site_Å": 1.25, "height_over_the_clean_face's_outermost_atoms_Å": 0.11, "nearest_neighbours_Å": {"Si": [2.63, 2.76, 2.87, 2.98], "Pt": [2.64, 2.83]}, "bader_charge_e": 0.44, "largest_move_of_a_film_atom_Å": 0.39, "it_and_its_neighbours_Å": "Ga 0.00 0.00 0.11; Si 0.57 -2.53 -0.28; Pt 1.98 1.21 -1.15; Si -0.21 1.76 -2.00; Pt -2.37 1.06 -1.01; Si -2.59 -1.23 -0.01; Si 1.91 -1.09 -1.91"}}, {"site_under_the_outermost_atoms_Å": 4.0, "the_guest_lies": "in the site", "formation_energy_eV": {"rev-vdW-DF2": 1.01, "RPBE": 1.38, "BEEF-vdW": 1.15, "r²SCAN+rVV10": 1.22, "range": "0.37 eV, 31% of their mean size", "signs": "agree"}, "in_rev-vdW-DF2": {"move_off_the_site_Å": 0.22, "height_over_the_clean_face's_outermost_atoms_Å": -3.79, "nearest_neighbours_Å": {"Si": [2.53, 2.55, 2.58, 2.58, 2.69, 2.77], "Pt": [2.68, 2.78, 2.81, 3.06]}, "bader_charge_e": 0.41, "largest_move_of_a_film_atom_Å": 0.18, "it_and_its_neighbours_Å": "Ga 0.00 0.00 -3.79; Si 2.38 -0.36 -3.01; Si 0.13 2.44 -3.04; Si 1.01 -2.00 -5.08; Si 0.94 0.71 -6.09; Pt -1.22 -2.37 -4.11; Si -2.30 -0.43 -5.11; Si -0.89 -1.59 -1.70; Pt -0.75 0.81 -1.24; Pt -2.13 1.81 -4.07; Pt 2.32 1.97 -4.16"}}], "run_times": ["rev-vdW-DF2 single points on a crystal at several volumes in VASP, 2 runs (1 to 8 atoms): 353 to 790 s each on 16 vCPUs (AMD EPYC, Intel Xeon).", "RPBE single points on a crystal at several volumes in VASP, 2 runs (1 to 8 atoms): 21 to 208 s each on 16 vCPUs (AMD EPYC).", "BEEF-vdW single points on a crystal at several volumes in VASP, 2 runs (1 to 8 atoms): 467 to 862 s each on 16 vCPUs (AMD EPYC).", "r²SCAN+rVV10 single points on a crystal at several volumes in VASP, 2 runs (1 to 8 atoms): 132 to 845 s each on 16 vCPUs (AMD EPYC).", "a search with the learned potential PET-MAD, 3 runs (64 atoms): 43 to 106 s each on 16 vCPUs (AMD EPYC).", "rev-vdW-DF2 relaxation of a slab in VASP, with the learned potential PET-MAD choosing the steps, 4 runs (64 atoms): 691 to 879 s each on 16 vCPUs (AMD EPYC, Intel Xeon).", "rev-vdW-DF2 single point on a slab in VASP, with Bader's charges by critic2, 3 runs (64 atoms): 338 to 512 s each on 16 vCPUs (AMD EPYC, Intel Xeon).", "RPBE, BEEF-vdW and r²SCAN+rVV10 single points on a slab in VASP, 3 runs (64 atoms): 1,737 to 3,381 s each on 16 vCPUs (AMD EPYC, Intel Xeon).", "rev-vdW-DF2 test for spin in VASP, 3 runs (64 atoms): 1,245 to 7,835 s each on 16 vCPUs (AMD EPYC, Intel Xeon).", "rev-vdW-DF2 relaxation of a molecule, and its single points in four functionals, in VASP, 2 runs (2 to 4 atoms): 132 to 321 s each on 16 vCPUs (AMD EPYC)."]}